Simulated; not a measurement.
{"formula": "Rb2LiInF6", "space_group": "Fm-3m", "property": "effective masses", "method": {"name": "r²SCAN without spin–orbit coupling or phonons, as the bare bands' conductivity masses, averaged over each edge's carriers at 300 K", "program": "The DFT code and BoltzTraP2 26.3.1", "known_error": "We have no test on bands as narrow as its holes', whose masses depend strongly on the functional, and whose real carriers often hop as small polarons, while in our tests the electrons' masses of 12 semiconductors were 8% off HSE06's."}, "notes": ["The distance to the next band is the least at one k-point, among the states within 0.1 eV of the edge.", "The remaining notes are on the crystal's structure and ground state.", "The gap of a halide in r²SCAN is typically 25 to 35% too narrow, by our tests."], "values": {"electron_mass_mₑ": 0.7, "electron_density_of_states_mass_mₑ": 0.68, "effective_density_of_conduction_states_at_300_K_per_cm3": 1.4e+19, "conduction_bottom_at": "Γ", "distance_to_the_next_conduction_band_eV": 3.67, "hole_mass_mₑ": 8.5, "hole_density_of_states_mass_mₑ": 29, "effective_density_of_valence_states_at_300_K_per_cm3": 3.9e+21, "valence_top_at": "Γ", "distance_to_the_next_valence_band_eV": 0.0}, "structure": {"cell": {"a": 8.382}, "sites": [["Rb", "8c", 0.25, 0.25, 0.25], ["Li", "4a", 0, 0, 0], ["In", "4b", 0.5, 0.5, 0.5], ["F", "24e", 0.2512, 0, 0]], "relaxed_in": "r²SCAN", "starting_structure": "a calculated one from the Materials Project"}, "ground_state": {"method": "r²SCAN", "program": "dft", "energy_above_hull_meV_per_atom": 0, "magnetic_order": "none"}, "notes_on_the_results": {"notes": ["Three bands meet at the valence top, to within 5 meV."]}, "run_times": {"this_property": ["r²SCAN single point with band energies, 2 runs (10 atoms, 4×4×4 k-mesh): 6 s (bands at 20 k-points) and 11 s (bands at 112 k-points) on 4 vCPUs (AMD EPYC).", "r²SCAN single point with band energies, 3 runs (10 atoms, 4×4×4 k-mesh): from 5 s (bands at 229 k-points) to 8 s (bands at 320 k-points) on 16 vCPUs (AMD EPYC), summing to 19 s.", "BoltzTraP2, band interpolation and Boltzmann transport (10 atoms, 10 bands, 333 irreducible k-points): 9 s on 4 vCPUs (Intel Xeon).", "Together these used 6.8 vCPU-minutes."]}}